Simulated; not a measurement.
{"formula": "Ti2Ni2AlBi", "space_group": "I-42d", "property": "spin–orbit splittings at the band edges", "method": {"name": "r²SCAN with spin–orbit coupling", "program": "dft", "known_error": "In our tests on 11 semiconductors with no atom heavier than tellurium, r²SCAN's split-off energies were typically 5% under the measured ones (in Carrier and Wei, arXiv:cond-mat/0403409), while its gaps are usually too narrow, and its spin splittings have had only one test against measurement (Sakano et al., arXiv:1205.3005)."}, "notes": ["The bands, and so the gap, were made self-consistent with spin–orbit coupling, with no atom moved.", "Coordinates of k are in the reciprocal axes of the conventional cell.", "The remaining notes are on the crystal's structure and ground state.", "Without spin–orbit coupling, the gap in r²SCAN of a compound of Pb, Bi or Po can be far wider than the real one, as it is in PbTe and Bi₂Te₃."], "structure": {"cell": {"a": 5.872, "c": 11.739}, "sites": [["Ti", "8c", 0, 0, 0.2409], ["Ni", "8d", 0.2318, 0.25, 0.125], ["Al", "4a", 0, 0, 0], ["Bi", "4b", 0, 0, 0.5]], "relaxed_in": "r²SCAN", "starting_structure": "a calculated one from the Open Quantum Materials Database"}, "values": {"r²SCAN_gap_without_the_coupling_eV": 0.6, "r²SCAN_gap_with_the_coupling_eV": 0.59, "valence_top_at": "near k = (0.02, 0, 0.02)", "conduction_bottom_at": "near k = (0.02, 0, 0.02)", "valence_spin_splitting_meV": 0, "valence_spin_splitting_coefficient_α_eV_Å": "under 0.05", "conduction_spin_splitting_meV": 11, "conduction_spin_splitting_coefficient_α_eV_Å": 0.24}, "ground_state": {"method": "r²SCAN", "program": "dft", "energy_above_hull_meV_per_atom": 49, "magnetic_order": "none"}, "notes_on_the_results": {"notes": ["Without the coupling, the valence edge at Γ has three levels within 17 meV. With it, the second pair of levels there lies 14 meV lower than the first, and the third 35 meV lower. The closest fit to one threefold level has a split-off energy of 25 meV. That doesn't count as a value, since unrelated levels can fit so small an energy by chance.", "Without the coupling, the conduction edge isn't a threefold level that lies clear of the other bands, so it gets no split-off energy.", "Spins at the valence edge: the band's two branches lie within 1 meV of each other. Near Γ they have no splitting that is linear in k, or one with a coefficient under 0.05 eV Å. The fit gives about 0.024, which is too small to be resolved here.", "Spins at the conduction edge: the band's two branches lie 11 meV apart. The edge lies 0.025 Å⁻¹ from Γ, where time reversal makes them meet, and 2.1 meV lower than the band there. Near Γ they part by 2αk, with a linear coefficient α of 0.24 eV Å across [0 0 1] and next to nothing along it. The spins turn the opposite way to k as k goes round the point, in Dresselhaus's pattern. Their component along any one axis makes up at most 50% of their squared length, with each direction of k weighted by its splitting squared. Rashba's pattern makes up 0% of the spins' squared length, with the same weights."]}, "run_times": {"this_property": ["r²SCAN+SOC single point with band energies (12 atoms, 75 k-points, with a search for the band edges over many further k-points): 36 s on 16 vCPUs (AMD EPYC)."]}}